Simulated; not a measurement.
{"formula": "La2O2Te", "space_group": "I4/mmm", "property": "Seebeck coefficient against doping and temperature", "of": {"carriers": "electrons"}, "method": {"name": "Boltzmann equation at a constant relaxation time, on HSE06's bands with spin–orbit coupling, as our own script fitted them to its levels and r²SCAN's", "program": "The DFT code and BoltzTraP2 26.3.1"}, "notes": ["BoltzTraP2 interpolated the bands from 339 k-points that symmetry leaves distinct, and misses further points near the edges by about 1 meV.", "Each mass is that of one parabolic band with as many electrons and the same conductivity or Seebeck coefficient.", "The values without an axis are for grains of all orientations side by side.", "While one sign of carrier conducts, the coefficient depends on how the relaxation time changes with energy, and not on its length. The second set of values has scattering in proportion to the density of states, which in doped crystals missed measurements by more, nearly always falling short, and sometimes had the wrong sign.", "Doping only moves the Fermi level in the static crystal's bands, which is crude at 10²¹ per cm³. Phonon drag and polarons are left out, and whether the crystal can be so doped or so heated isn't calculated.", "The remaining notes are on the crystal's structure and ground state.", "The gap in r²SCAN is typically 20 to 30% too narrow, by our tests.", "With spin–orbit coupling a gap in r²SCAN is usually too narrow, so it needn't be nearer the real one than the gap without."], "caution": "Some of these results are doubtful; see the notes after them.", "values": {"net_doping_per_cm3": [1e+18, 1e+19, 1e+20, 1e+21], "seebeck_coefficient_microvolt_per_K": {"300 K": [-717, -518, -323, -139], "600 K": [-784, -586, -388, -189], "900 K": [-814, -615, -416, -215]}, "seebeck_coefficient_with_scattering_by_density_of_states_microvolt_per_K": {"300 K": [-701, -504, -315, -168], "600 K": [-802, -604, -406, -208], "900 K": [-827, -629, -430, -226]}, "seebeck_coefficient_by_axis_microvolt_per_K": {"a": {"300 K": [-735, -537, -341, -153], "600 K": [-797, -598, -400, -198], "900 K": [-822, -624, -425, -222]}, "c": {"300 K": [-657, -458, -260, -59], "600 K": [-698, -500, -301, -94], "900 K": [-720, -521, -322, -116]}}, "conductivity_over_relaxation_time_1e18_per_ohm_m_s": {"300 K": [0.01, 0.1, 1.0, 9.8], "600 K": [0.011, 0.11, 1.1, 11], "900 K": [0.012, 0.12, 1.2, 12]}, "conductivity_over_relaxation_time_by_axis_1e18_per_ohm_m_s": {"a": {"300 K": [0.012, 0.12, 1.2, 13], "600 K": [0.014, 0.14, 1.4, 16], "900 K": [0.016, 0.16, 1.6, 18]}, "c": {"300 K": [0.0072, 0.071, 0.68, 4.3], "600 K": [0.0042, 0.041, 0.4, 3.0], "900 K": [0.003, 0.03, 0.29, 2.3]}}, "fermi_level_above_the_conduction_band_bottom_eV": {"300 K": [-0.15, -0.09, -0.03, 0.05], "600 K": [-0.35, -0.23, -0.11, 0.03], "900 K": [-0.56, -0.38, -0.2, 0.01]}, "conductivity_mass_in_electron_masses": {"300 K": [2.8, 2.8, 2.8, 2.9], "600 K": [2.6, 2.6, 2.6, 2.5], "900 K": [2.4, 2.4, 2.4, 2.3]}, "seebeck_mass_in_electron_masses": {"300 K": [5.6, 5.6, 5.7, 5.5], "600 K": [4.7, 4.8, 4.7, 4.3], "900 K": [4.0, 4.0, 3.9, 3.6]}, "highest_power_factor_over_relaxation_time_1e10_W_per_m_K2_s": {"300 K": 19, "600 K": 40, "900 K": 58}, "doping_at_that_power_factor_per_cm3": {"300 K": 9e+20, "600 K": 1e+21, "900 K": 1e+21}, "seebeck_coefficient_at_that_power_factor_microvolt_per_K": {"300 K": -151, "600 K": -189, "900 K": -215}, "gap_of_these_bands_eV": 2.58}, "structure": {"cell": {"a": 4.131, "c": 13.159}, "sites": [["La", "4e", 0, 0, 0.3409], ["O", "4d", 0, 0.5, 0.25], ["Te", "2a", 0, 0, 0]], "relaxed_in": "r²SCAN", "starting_structure": "a measured one from the Crystallography Open Database"}, "ground_state": {"method": "r²SCAN", "program": "dft", "energy_above_hull_meV_per_atom": 0, "magnetic_order": "none"}, "notes_on_the_results": {"notes": ["The bands are r²SCAN's, corrected by a fit to HSE06's own levels at 77 k-points. Near the edges the fit misses a point that is left out of it by about 9 meV, on average.", "The bands have a gap of 2.58 eV, against a gap of 2.28 eV in r²SCAN with spin–orbit coupling. HSE06 places f bands only roughly, so these results would be unreliable if the narrow f bands of La lay near a band edge, which this calculation doesn't tell.", "Within 0.3 eV of their bottom, the conduction bands have minima at a point near k = (0.4, 0.4, 1) (4 valleys) and at the zone-boundary point k = (0, 0, 1) (one valley, 0.06 eV higher). Here k is in the reciprocal axes of the conventional cell. Valleys with a barrier of under 15 meV between them count as one.", "The highest power factor is sought among the dopings of 10¹⁷ to 10²¹ per cm³ that give the coefficient the carriers' own sign, and leave the Fermi level within 0.5 eV of the gap. At 600 and 900 K it is still rising at one of those limits."], "on_the_method": {"known_error": "In our only tests with gaps over 1 eV in r²SCAN, on three oxides and TiCoSb, whose gaps reach 2.2 eV, it fell short of all 14 measured coefficients, typically by a third."}}, "run_times": {"this_property": ["r²SCAN+SOC single point with band energies, 5 runs (5 atoms, 100 k-points): from 12 s (bands at 6 k-points) to 25 s (bands at 48 k-points) on 4 vCPUs (AMD EPYC), summing to 85 s.", "r²SCAN+SOC single point with band energies, 2 runs (5 atoms, 100 k-points): 10 s (bands at 115 k-points) and 12 s (bands at 147 k-points) on 16 vCPUs (AMD EPYC).", "Gaussian-process model of a hybrid's correction to the bands, 4 runs: 1 to 2 s each on 4 vCPUs (Intel Xeon), summing to 6 s.", "HSE06+SOC single point with band energies, 3 runs (5 atoms, 75 k-points, light settings): from 56 s (bands at 20 k-points) to 65 s (bands at 25 k-points) on 16 vCPUs (AMD EPYC), summing to 3.1 min.", "BoltzTraP2, band interpolation and Boltzmann transport (5 atoms, 4 bands, 339 irreducible k-points): 11 s on 4 vCPUs (Intel Xeon).", "BoltzTraP2, band interpolation and search for valleys (5 atoms, 4 bands, 339 irreducible k-points): 10 s on 4 vCPUs (Intel Xeon).", "Together these used 63 vCPU-minutes."]}}